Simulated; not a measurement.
{"formula": "Ru4IrGa5", "space_group": "P4/mmm", "property": "magnetic moments under pressure", "method": {"name": "r²SCAN, from cells of slightly less and more volume with the shape and atoms relaxed, at 0 K", "program": "dft", "known_error": "In our tests of r²SCAN on three strongly magnetic metals, the net moment's fall with pressure was within 12% of the measured one in two of them, but three times too small in YFe₂, and in 29 crystals whose d ln m/d ln V was 1 or more, another meta-GGA found no magnetic order in half, and typically differed by a factor of two in the rest."}, "notes": ["The values leave out spin–orbit coupling."], "caution": "The crystal's structure or ground state is in some doubt; see the notes after the results.", "structure": {"cell": {"a": 3, "c": 15.034}, "sites": [["Ru", "2g", 0, 0, 0.2006], ["Ru", "2g", 0, 0, 0.4003], ["Ir", "1a", 0, 0, 0], ["Ga", "1d", 0.5, 0.5, 0.5], ["Ga", "2h", 0.5, 0.5, 0.1038], ["Ga", "2h", 0.5, 0.5, 0.3011]], "relaxed_in": "r²SCAN", "starting_structure": "a calculated one from the Alexandria database"}, "values": {"log_moment_slope_with_log_volume": 15.3, "hydrostatic_bulk_modulus_GPa": 229}, "ground_state": {"method": "r²SCAN", "program": "dft", "energy_above_hull_meV_per_atom": 14, "magnetic_order": "ferromagnetic", "kind_of_order_is_decided_in_this_method": false}, "notes_on_the_results": {"notes": ["With 2% less and more volume (steps of 0.02 in ln V), and the shape and atoms relaxed, in the same magnetic order, the pressure changes by +4.80 and −4.38 GPa, which is a bulk modulus of 229 GPa. Each 1% of volume changes a by 0.33% and c by 0.33%.", "The integral of the spin density's size, which is 0.05 μB per atom, changes by −34.46% when squeezed and by +26.67% when stretched, so d ln m/d ln V is 15.28. The net moment changes by −0.152 and +0.116 μB per formula unit.", "The remaining notes are on the crystal's structure and ground state.", "The magnetic order is undecided, since the lowest states are too close to rank with confidence. DFT often gives a metal weak moments that the real one lacks, so this one's may not be real.", "Spin–orbit coupling takes the ground state's largest spin moment from 0.18 to 0.09 μB."]}, "run_times": {"this_property": ["r²SCAN relaxation in a fixed cell, 5 runs (10 atoms, 676 k-points, spin-polarised): from 15 s (1 step) to 32 s (3 steps) on 16 vCPUs (AMD EPYC), summing to 2.0 min."]}}